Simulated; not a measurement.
{"formula": "TlHg3F7", "space_group": "C2/m", "property": "effective masses", "method": {"name": "r²SCAN without spin–orbit coupling or phonons, as the bare bands' conductivity masses, averaged over each edge's carriers at 300 K", "program": "The DFT code and BoltzTraP2 26.3.1", "known_error": "In our tests against HSE06 with spin–orbit coupling, r²SCAN's mean masses were 8% off for the electrons of 12 semiconductors and 13% off for the holes of nine, which were mostly too light."}, "notes": ["A carrier's mass is the harmonic mean over directions.", "The distance to the next band is the least at one k-point, among the states within 0.1 eV of the edge.", "Coordinates of k are in the reciprocal axes of the conventional cell.", "The remaining notes are on the crystal's structure and ground state.", "Without spin–orbit coupling, the gap in r²SCAN of a halide of Tl or Pb is typically about 10% too narrow."], "structure": {"cell": {"a": 7.613, "b": 8.373, "c": 6.202, "beta": 115}, "sites": [["Tl", "2a", 0, 0, 0], ["Hg", "2b", 0, 0.5, 0], ["Hg", "4h", 0, 0.2667, 0.5], ["F", "2c", 0, 0, 0.5], ["F", "4i", 0.3731, 0, 0.2712], ["F", "8j", 0.1608, 0.2859, 0.2449]], "relaxed_in": "r²SCAN", "starting_structure": "a calculated one from the Alexandria database"}, "values": {"electron_mass_mₑ": 2.0, "electron_masses_by_direction_mₑ": {"along b": 1.3, "at 2° from c": 2.2, "at 2° from the normal to the bc plane": 3.6}, "electron_density_of_states_mass_mₑ": 3.1, "effective_density_of_conduction_states_at_300_K_per_cm3": 1.4e+20, "conduction_bottom_at": "near k = (0.16, 0, 0)", "distance_to_the_next_conduction_band_eV": 1.57, "hole_mass_mₑ": 2.8, "hole_masses_by_direction_mₑ": {"at 2° from c": 1.7, "at 2° from the normal to the bc plane": 3.4, "along b": 6.0}, "hole_density_of_states_mass_mₑ": 3.0, "effective_density_of_valence_states_at_300_K_per_cm3": 1.3e+20, "valence_top_at": "zone-boundary point k = (1, 0, −0.5)", "distance_to_the_next_valence_band_eV": 0.37}, "ground_state": {"method": "r²SCAN", "program": "dft", "energy_above_hull_meV_per_atom": 36, "magnetic_order": "none"}, "notes_on_the_results": {"notes": ["The conduction band comes within 0.02 eV of its bottom at Γ too."]}, "run_times": {"this_property": ["r²SCAN single point with band energies, 2 runs (11 atoms, 48 k-points): 10 s (bands at 1 k-point) and 17 s (bands at 97 k-points) on 4 vCPUs (Intel Xeon).", "r²SCAN single point with band energies, 4 runs (11 atoms, 48 k-points): from 10 s (bands at 263 k-points) to 13 s (bands at 320 k-points) on 16 vCPUs (Intel Xeon), summing to 47 s.", "BoltzTraP2, band interpolation and Boltzmann transport (11 atoms, 3 bands, 617 irreducible k-points): 9 s on 4 vCPUs (AMD EPYC).", "Together these used 15 vCPU-minutes."]}}